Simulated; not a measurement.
{"formula": "Y3AgO6", "space_group": "P-1", "property": "electronic permittivity and Born charges", "method": {"name": "HSE06 perturbation theory, with the ions held, on the structure from r²SCAN", "program": "dft", "known_error": "In our tests of HSE06 on 19 crystals without moments, the electronic permittivity was typically 2% from the measured one, and at worst 35% too low."}, "notes": ["The indices and the reflectance, at normal incidence, hold well below the gap and above the vibrations, and the polarisability is by Clausius and Mossotti's relation. A single permittivity is a mean over directions, and the single index and the reflectance follow from the mean electronic permittivity. The principal indices are listed lowest first, and the birefringence is their spread.", "Tensors have x along a and y in the plane of a and b, and a Born tensor is that of the atom at its site's listed position, with a row for each direction of the field. An element's sites are numbered in the structure's order.", "The structure's stability wasn't tested in HSE06.", "The remaining notes are on the crystal's structure and ground state.", "In our tests on oxides and fluorides of Cu or Ag that is beyond divalent, the gap in r²SCAN was typically 45 to 65% narrower than HSE06's, which may itself be too wide."], "caution": "Some of these results are doubtful; see the notes after them.", "values": {"electronic_permittivity": 4.63, "refractive_index": 2.15, "principal_refractive_indices": [1.909, 2.199, 2.327], "birefringence": 0.418, "reflectance_below_the_gap": 0.134, "electronic_polarisability_Å3_per_formula_unit": 17.6, "electronic_permittivity_tensor": [[4.03, 0.14, -0.55], [0.14, 5.4, 0.08], [-0.55, 0.08, 4.46]], "born_charges_e": [{"site": "Ag", "mean": 2.03, "tensor": [[1.33, 0.1, -0.65], [0.16, 2.98, 0.33], [-0.8, 0.4, 1.78]]}, {"site": "Y1", "mean": 3.86, "tensor": [[4.13, 0.32, -0.54], [0.02, 3.12, -0.19], [0.02, -0.89, 4.35]]}, {"site": "Y2", "mean": 4.01, "tensor": [[3.57, -0.1, 0.09], [0.08, 4.71, -0.05], [0, 0.42, 3.74]]}, {"site": "O1", "mean": -2.21, "tensor": [[-1.95, 0.21, 0.3], [0.34, -2.39, -0.47], [0.29, -0.29, -2.3]]}, {"site": "O2", "mean": -2.14, "tensor": [[-1.98, -0.38, -0.06], [-0.61, -2.75, 0.65], [0.04, 0.37, -1.69]]}, {"site": "O3", "mean": -2.6, "tensor": [[-2.38, 0.06, 0.27], [0.1, -2.61, -0.19], [0.06, -0.25, -2.82]]}]}, "structure": {"cell": {"a": 3.565, "b": 5.534, "c": 7.016, "alpha": 90.11, "beta": 102.85, "gamma": 91.29}, "sites": [["Ag", "1a", 0, 0, 0], ["Y", "1b", 0, 0, 0.5], ["Y", "2i", 0.3862, 0.4685, 0.2351], ["O", "2i", 0.1296, 0.8002, 0.7879], ["O", "2i", 0.1662, 0.3134, 0.8935], ["O", "2i", 0.4773, 0.7436, 0.4714]], "relaxed_in": "r²SCAN", "starting_structure": "a guess, made by putting other elements into another crystal's structure, and relaxing or resizing it with learned potentials"}, "ground_state": {"method": "r²SCAN", "program": "dft", "energy_above_hull_meV_per_atom": 0, "magnetic_order": "none"}, "notes_on_the_results": {"notes": ["Where the gap without exact exchange is narrow or closed, as it is here, HSE06's electronic permittivity can be far off."]}, "run_times": {"this_property": ["HSE06 single point (10 atoms, 32 k-points): 12 s on 16 vCPUs (AMD EPYC).", "HSE06 DFPT permittivity and Born charges with their ground state (10 atoms, 32 k-points, further k-points of its own for the field's response): 74 s on 16 vCPUs (AMD EPYC).", "Together these used 23 vCPU-minutes."]}}